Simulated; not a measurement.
{"property": "XPS core-level shifts at a defect", "host": "α-Al₂O₃", "formula": "Al2O3", "space_group": "R-3c", "defect": "Hf on a site of Al next to a vacancy of Al", "symbol": "Hf_Al–v_Al(-2)", "charge": -2, "series": ["Core-level shifts of Hf in α-Al₂O₃", "Core-level shifts of the host's atoms around a guest on a site of Al next to a vacancy of Al in α-Al₂O₃"], "method": "Every value is calculated by DFT, and not measured, in the plane-wave PAW program VASP 6.6.1. The cell has 190 sites, on a lattice from r²SCAN in our DFT code, with one mean-value k-point, a cutoff of 410 eV and the PAW files Al_GW, Hf_sv_GW and O. The start is the lowest state of this charge in an earlier search of many sites, shapes and spins, in r²SCAN and HSE06. Its relaxation is in the meta-GGA r²SCAN, as a closed shell. That state's bonds, charges and core levels are used to choose at most three atoms, within 5.5 Å of the defect. On that structure, r²SCAN, the screened hybrid HSE06 and the GGA PBEsol give each one's binding energy as the difference of two total energies (ΔSCF), without and with a whole core hole. Its electron leaves the cell, the valence electrons relax, and the atoms and the other core electrons are held. The hole has no spin, and there is no spin–orbit coupling. Such an energy holds a constant of the PAW file, so only its shift is given, from a reference in the same supercell. Our own code aligns each cell with the perfect one by its far atoms' core levels, and takes out the potential of a charged defect's images, as Kumagai and Oba's point charges (Phys. Rev. B 89, 195205) in the crystal's calculated static permittivity. Bader charges are from critic2, with the smooth valence density summed in the whole density's basins, so they can differ from all-electron ones. The warm-ups start from neutral atoms' density, which in a charged cell draws a harmless warning from VASP's mixer (BRMIX).", "definitions": "A positive shift is to a higher binding energy. It's that between two peaks of one sample, with one Fermi level, in the limit of few defects. A defect that moves the Fermi level also moves all the peaks together, which isn't counted. A charged defect's own potential is counted, with no screening by free carriers or by a nearby defect of the other sign. The initial-state part is from the Kohn–Sham core level in the ground state, and the screening part is the rest, which is negative where the electrons screen the hole better than at the reference. The final state is the one that an SCF with a closed shell reached, and there are no satellites, widths or intensities. Few atoms lie beside a dilute defect, so a shift doesn't show that its peak could be seen. A small v is a vacancy.", "lab_check": "This method missed its lab check, whose mark was a mean miss of 25%. On 36 shifts of a host's atom with one or two known bonds changed, r²SCAN's mean miss was 0.63 eV, or 56% of the measured shifts' mean size (59% in HSE06 and 52% in PBEsol). Of the 34 that were measured at 0.3 eV or more, it gave 33 the right sign and 1 almost no shift, but it gave the smaller shift of Si–H in silicon the wrong sign. All are lines of O, C, Si, Ge or As, so no metal's line was checked, and none was measured at a lone defect in a bulk crystal. They are of the same bond at a surface, at an interface or in a film, where its strain, screening and charge differ. Our shift was too large in 13 of the 14 where our defect was charged (mostly O–H), and too small in 15 of the 22 where it was neutral. On 6 shifts between two forms of a guest, mostly in heavily doped or implanted samples, r²SCAN's mean miss was 2.55 eV (89%), with every sign right. Most of that miss is from two shifts in SiO₂ between forms of opposite charge, which it made about 2.5 times too large.", "known_error": "In our tests in r²SCAN, a cell about twice as large moved 35 shifts at 16 charged defects by a mean 0.02 eV (1.5% of their mean size) and at most 0.08, and 12 shifts at 6 neutral ones by a mean 0.04 eV (6%) and at most 0.15, at a deep defect in silicon. A cutoff of 600 eV with harder PAW files for the light elements moved 20 shifts by a mean 0.01 eV (0.7%). Like atoms' core levels in the perfect cells differ by up to 0.04 eV, and mostly by under 0.01, so a shift of under 0.1 eV means little. Searching 61 defects again, with three times the random moves, found a lower state at 7 of their 183 stable charges (4%).", "notes": ["In our tests on a few gas molecules, this PAW file for Hf, with its frozen core, made Hf 4f shifts from the HfO₂ molecule's line about 0.3 eV (19%) larger than all-electron ΔSCF's in PySCF."], "lines": [{"line": "Hf 4f", "atom": "Hf2", "which": "the defect's own Hf", "neighbours_in_r²SCAN": "6 O at 1.89 to 2.24 Å", "Bader_charge_in_r²SCAN_e": 2.6, "against": "the line of Hf_Al(+1) in the same crystal", "shift_eV": {"r²SCAN": -1.17, "HSE06": -1.15, "PBEsol": -1.15}, "agreement_between_methods": "The three methods agree on the sign. They span 0.02 eV, or 2% of their mean size.", "parts_in_r²SCAN_eV": {"initial_state": -1.15, "screening": -0.02}, "alignment_and_images_included_in_r²SCAN_eV": -1.07, "reference_sites_in_r²SCAN": [{"neighbours": "6 O at 1.97 to 2.12 Å", "Bader_charge_e": 2.6}]}, {"line": "O 1s", "atom": "O4", "which": "the O whose bonds the defect changes most, or one of several such, which is on or near a site of its own, 1.9 Å from the nearest part of the defect", "neighbours_in_r²SCAN": "2 Al at 1.75 to 1.85 Å and 1 Hf at 1.89 Å", "Bader_charge_in_r²SCAN_e": -1.45, "against": "the line of O in the perfect crystal", "shift_eV": {"r²SCAN": -1.16, "HSE06": -1.14, "PBEsol": -1.13}, "agreement_between_methods": "The three methods agree on the sign. They span 0.03 eV, or 3% of their mean size.", "parts_in_r²SCAN_eV": {"initial_state": -0.99, "screening": -0.17}, "alignment_and_images_included_in_r²SCAN_eV": -0.63, "reference_sites_in_r²SCAN": [{"neighbours": "4 Al at 1.86 to 1.97 Å", "Bader_charge_e": -1.67}]}, {"line": "O 1s", "atom": "O14", "which": "of the O at and around the defect, the one with the largest initial-state shift, which is on or near a site of its own, 2.1 Å from the nearest part of the defect", "neighbours_in_r²SCAN": "3 Al at 1.75 to 1.84 Å", "Bader_charge_in_r²SCAN_e": -1.64, "against": "the line of O in the perfect crystal", "shift_eV": {"r²SCAN": -1.69, "HSE06": -1.69, "PBEsol": -1.65}, "agreement_between_methods": "The three methods agree on the sign. They span 0.04 eV, or 2% of their mean size.", "parts_in_r²SCAN_eV": {"initial_state": -1.89, "screening": 0.2}, "alignment_and_images_included_in_r²SCAN_eV": -0.6, "reference_sites_in_r²SCAN": [{"neighbours": "4 Al at 1.86 to 1.97 Å", "Bader_charge_e": -1.67}]}], "structure_in_r²SCAN": {"shape": "One Al lies between the sites, with 6 O at 1.87 to 1.95 Å. One Hf lies on a 6-fold site of Al, with 6 O at 1.89 to 2.24 Å. A 6-fold site of Al is empty, 2.02 Å from the Al and 2.53 Å from the Hf. A 6-fold site of Al is empty, 1.83 Å from the Al and 5.03 Å from the Hf. The two empty sites are 3.85 Å apart. Those two atoms are 3.57 Å apart.", "largest_force_eV_per_Å": 0.03, "nearest_and_most_shifted_atoms": {"columns": "atom, x, y and z (Å from the defect's middle), Bader charge (e), and initial-state shift (eV; Al 2p, Hf 4f and O 1s) from its own site in the perfect crystal, or for one of the defect's own atoms from its reference", "rows": ["Al1 -0.006 0.641 -0.684 +2.51 -0.64", "Hf2 0.018 -1.864 1.865 +2.60 -1.15", "O3 -0.739 2.109 -1.579 -1.67 -0.78", "O4 -0.937 -0.549 2.826 -1.45 -0.99", "O5 -0.934 -0.762 -1.592 -1.67 -0.74", "O6 0.739 -0.829 0.265 -1.57 -0.26", "O7 -1.644 0.717 0.364 -1.67 -0.82", "O8 1.669 0.513 -1.602 -1.67 -0.86", "O9 0.916 1.973 0.356 -1.67 -0.82", "O10 1.796 -2.263 2.689 -1.56 -0.07", "O11 1.483 0.514 2.733 -1.64 -1.41", "O12 -0.956 -3.537 2.676 -1.58 -0.24", "O13 -1.522 -2.166 0.466 -1.58 -0.35", "O14 -1.551 0.621 -3.950 -1.64 -1.89", "O15 0.778 1.948 -3.950 -1.64 -1.89", "O16 0.757 -0.732 -3.957 -1.64 -1.88", "O17 -0.764 1.976 2.787 -1.64 -1.89", "Al18 -0.007 0.618 -4.958 +2.52 -1.40", "Al19 -0.027 0.677 3.873 +2.51 -1.15", "Al20 -0.004 3.384 3.526 +2.50 -1.00"]}, "references": {"Hf_Al(+1)": "One Hf lies on a 6-fold site of Al, with 6 O at 1.97 to 2.12 Å."}, "primitive_cell_Å": ["-4.7596 0.0000 0.0000", "2.3798 -4.1219 0.0000", "-2.3798 1.3740 4.3321"], "supercell_matrix": [[-2, -3, -1], [0, 2, -1], [3, 0, -1]], "nearest_image_Å": 12.7}, "run_times": ["r²SCAN relaxation in VASP, with core levels and a triplet's single point, 2 runs (189 to 190 atoms): 558 to 962 s each on 16 vCPUs (AMD EPYC, Intel Xeon).", "r²SCAN relaxation of the perfect cell in VASP, with core levels and Bader charges (190 atoms): 284 s on 16 vCPUs (AMD EPYC).", "r²SCAN single point in VASP, and its Bader charges in critic2, 3 runs (189 to 190 atoms): 226 to 267 s each on 16 vCPUs (AMD EPYC).", "r²SCAN single points without a core hole and with each, in VASP, from a semilocal warm-up, 3 runs (189 to 190 atoms): 305 to 901 s each on 16 vCPUs (AMD EPYC, Intel Xeon).", "HSE06 single point without a core hole, in VASP, from a semilocal warm-up, 3 runs (189 to 190 atoms): 979 to 1,500 s each on 16 vCPUs (AMD EPYC).", "HSE06 single point with a core hole, in VASP, from a semilocal warm-up, 5 runs (189 to 190 atoms): 994 to 1,509 s each on 16 vCPUs (AMD EPYC).", "PBEsol single points without a core hole and with each, in VASP, from a semilocal warm-up, 3 runs (189 to 190 atoms): 247 to 687 s each on 16 vCPUs (AMD EPYC).", "PBEsol single point without a core hole, in VASP, from a semilocal warm-up (190 atoms): 63 s on 16 vCPUs (Intel Xeon)."]}